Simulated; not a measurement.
{"formula": "Lu2WO6", "space_group": "P2/c", "property": "point defect", "of": {"defect": "F on O's site", "site": ["O", "4g", 0.012, 0.142, 0.8863]}, "method": {"name": "HSE06 supercell at one k-point, with the atoms held where r²SCAN left them after a search in PBEsol, and corrected for its size", "program": "VASP 6.6.1, with our DFT code for the band gap and the permittivities, and pydefect 0.10.1 for the correction"}, "notes": ["Only the nearest neighbours are listed, so longer bonds may be left out.", "In such a compound of W, HSE06's gap may be too wide as well as too narrow, and the levels' depths err with it.", "The remaining notes are on the crystal's structure and ground state.", "In a wide-gap oxide of Ti, V, Nb, Ta, Mo or W, the gap in r²SCAN is typically 0 to 15% below the measured edge of absorption, by our tests.", "With spin–orbit coupling a gap in r²SCAN is usually too narrow, so it needn't be nearer the real one than the gap without."], "caution": "Some of these results are doubtful; see the notes after them.", "structure": {"cell": {"a": 7.536, "b": 5.258, "c": 11.195, "beta": 104.74}, "sites": [["Lu", "2e", 0, 0.1833, 0.25], ["Lu", "2f", 0.5, 0.2395, 0.25], ["Lu", "4g", 0.2963, 0.3167, 0.9213], ["W", "4g", 0.2213, 0.2438, 0.6132], ["O", "4g", 0.012, 0.142, 0.8863], ["O", "4g", 0.1326, 0.3466, 0.4499], ["O", "4g", 0.2105, 0.4827, 0.2291], ["O", "4g", 0.2894, 0.036, 0.7744], ["O", "4g", 0.3476, 0.0332, 0.0696], ["O", "4g", 0.4396, 0.4588, 0.604]], "relaxed_in": "r²SCAN", "starting_structure": "a measured one from the Crystallography Open Database"}, "values": {"host_band_gap_eV": 4.71, "stable_charges": [1, 0], "further_charges_may_be_stable": true, "transition_levels": [{"charges": "+1/0", "above_valence_band_eV": 3.79, "below_conduction_band_eV": 0.92}]}, "ground_state": {"method": "r²SCAN", "program": "our DFT code", "energy_above_hull_meV_per_atom": 0, "magnetic_order": "none"}, "notes_on_the_results": {"notes": ["Charges from +1 to −1 were calculated, in a supercell of 72 atoms whose images lie 9.2 Å apart. There, at one mean-value k-point, away from Γ, VASP relaxed twelve defect structures with PBEsol, and then, with r²SCAN, the best at each charge that the defect held. A relaxation stops, often at its first step in the second functional, once it is predicted to gain under 4 meV more in the first or 8 meV in the second, and that gain is counted. One that runs out of steps may have up to 50 meV left. The size correction (after Kumagai and Oba) uses a static permittivity of 16 to 29 by axis. Of three sites it is on the one that is lowest at a charge of +1, by 0.03 and 0.03 eV in PBEsol. Its other charges were started only there, and on another site its levels may differ. Of the six sites that O has, only three were calculated.", "VASP then ran HSE06 on three of the defect's structures and on the perfect cell, with the atoms held. Those are the states that were stable in r²SCAN or might become so, and the hybrid hasn't tested any other charge. The valence-band top is the perfect cell's highest level, moved by r²SCAN's step from its k-point to the true top, and the gap of 4.7 eV is HSE06's by our DFT code. These values leave out spin–orbit coupling, which narrows the ground state's gap by 0.16 eV.", "As the Fermi level rises through the gap, the defect's charge goes from +1 to 0. (+1/0) lies 3.79 eV above the valence-band top and 0.92 eV below the conduction-band bottom. No negative state was found to be stable in the gap (but no starting structure put a second electron into the first one's distortion).", "Counting from the valence-band top, the study from r²SCAN's energies, in the same gap, has (+1/0) at 3.55 eV. That study's energy at a charge of 0 isn't plain r²SCAN's, whose self-interaction tends to spread a carrier. The trapped electron's energy is taken from its orbital, as calculated in the same structure without that carrier.", "At a charge of +1, it has 1 W at 2.06 Å, 2 Lu at 2.33 Å and 1 O at 2.51 Å, where O had 1 W at 1.84 Å, 2 Lu at 2.28 Å and 1 O at 2.57 Å. At a charge of 0, with one unpaired electron and 84% of the atoms' spin on one W, it has 1 W at 2.13 Å, 2 Lu at 2.27 Å and 1 O at 2.55 Å, where O had 1 W at 1.84 Å, 2 Lu at 2.28 Å and 1 O at 2.57 Å.", "With self-interaction taken out, the study in r²SCAN traps an electron 1.16 eV from the conduction-band bottom, at a charge of 0. Methods can differ by half an eV or more on such a carrier, even on one structure.", "At a charge of −1 the extra electrons spread widely from each of the search's usual starting structures that settled in PBEsol, whose conduction band lies too low. So four distorted starting structures were relaxed again at a k-point where that band lies 0.06 eV higher. None gave a settled structure with those electrons localised in the gap. A DX centre isn't ruled out.", "The remaining notes are on the crystal's structure and ground state.", "Learned potentials relaxed some other structures of this formula and put them higher, and DFT didn't calculate them, so one may still be lower.", "The ground state's band edges weren't searched for again with spin–orbit coupling, so its gap with that may be too wide."], "on_the_method": {"known_error": "Twenty donors' levels were 0.13 eV from measured ones on average, but the eight deeper than 0.1 eV were 0.3 off and the worst 1.2."}}, "run_times": {"this_property": ["Our DFT code, r²SCAN single point (36 atoms, 24 k-points): 49 s on 4 vCPUs (Intel Xeon Platinum 8488C).", "Our DFT code, HSE06 single point with band energies (36 atoms, 12 k-points, bands at 3 k-points): 3.9 min on 16 vCPUs (AMD EPYC).", "Our DFT code, r²SCAN single point with band energies (36 atoms, 50 k-points, bands at 4 k-points): 32 s on 4 vCPUs (Intel Xeon 6975P-C).", "Our DFT code, r²SCAN DFPT Γ-point phonons, permittivity and Born charges with their ground state (36 atoms, 24 k-points, further k-points of its own for the field's response): 1.8 min on 16 vCPUs (AMD EPYC).", "pydefect, finite-size charge corrections, 17 runs: 2 to 6 s each on 4 vCPUs (AMD EPYC), summing to 49 s.", "Its runs, timed or not, include those on the perfect crystal, and the semilocal search for the defect's structures."]}}